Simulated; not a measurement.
{"formula": "Cs2CdHfS4", "space_group": "Fddd", "property": "relaxed structure and formation energy", "method": {"name": "r²SCAN+rVV10", "program": "dft"}, "notes": ["A learned potential took the relaxation's first steps, and DFT finished it. No distortion of lower symmetry was looked for, except any that an order of spins or orbitals brings, so the crystal may be unstable against one.", "The values with spin–orbit coupling rest on a further run, with no atom moved. All the others leave it out.", "The hull is built from a list of measured and predicted phases of these elements, in the same method. Most of those were relaxed by a learned potential and then loosely by DFT, which in a few left the potential's cell as it was.", "In our tests the cohesive energies of 22 transition metals missed by 0.4 eV per atom on average, and a compound carries its elements' errors in proportion.", "The formation energy is relative to bcc Cs, hcp Cd, hcp Hf and orthorhombic S₈.", "Our list of phases has no other structure of this formula, so none was compared.", "The gap in r²SCAN+rVV10 is typically 20 to 30% too narrow, by our tests."], "values": {"formation_energy_eV_per_atom": -1.465, "energy_above_hull_meV_per_atom": 69, "cohesive_energy_eV_per_atom": 4.2, "band_gap_eV": 3.42, "gap_is_direct": true, "least_direct_gap_eV": 3.42, "density_g_per_cm3": 4.25, "volume_Å3_per_atom": 33.44, "magnetic_order": "none", "formation_energy_with_spin_orbit_eV_per_atom": -1.465, "band_gap_with_spin_orbit_eV": 3.42, "least_direct_gap_with_spin_orbit_eV": 3.42, "dimensions_of_bonding": 3, "is_polar": false, "nearest_neighbours_Å": {"Hf–S": 2.39, "Cd–S": 2.55, "Cs–S": 3.65}, "neighbours": {"Cs": "8 S at 3.65 to 3.88 Å", "Cd": "4 S at 2.55 Å and 2 Hf at 3.08 Å [CdS₄ tetrahedron, angles 98 to 117°]", "Hf": "4 S at 2.39 Å and 2 Cd at 3.08 Å [HfS₄ tetrahedron]", "S": "1 Hf at 2.39 Å, 1 Cd at 2.55 Å (Hf–S–Cd 77°) and 4 Cs at 3.65 to 3.88 Å"}, "lowest_mixture_of_other_formulas": [{"formula": "Cs2HfS3", "space_group": "Cmcm", "share_of_atoms": 0.75, "formation_energy_eV_per_atom": -1.783, "structure_is_by_analogy": true}, {"formula": "CdS", "space_group": "P6_3mc", "share_of_atoms": 0.25, "formation_energy_eV_per_atom": -0.786, "structure_is_from": "the Materials Project"}], "energy_above_that_mixture_meV_per_atom": 69}, "structure": {"origin_choice": 2, "cell": {"a": 6.163, "b": 14.086, "c": 24.649}, "sites": [["Cs", "16g", 0.125, 0.125, 0.4462], ["Cd", "8a", 0.125, 0.125, 0.125], ["Hf", "8b", 0.125, 0.125, 0.625], ["S", "32h", 0.104, 0.2768, 0.9292]], "relaxed_in": "r²SCAN+rVV10", "before_relaxation": {"source": "a calculated one from the Alexandria database", "space_group": "Fddd", "origin_choice": 2, "cell": {"a": 6.235, "b": 14.694, "c": 25.336}, "sites": [["Cs", "16g", 0.125, 0.125, 0.4467], ["Cd", "8a", 0.125, 0.125, 0.125], ["Hf", "8b", 0.125, 0.125, 0.625], ["S", "32h", 0.1018, 0.2798, 0.9279]]}}, "notes_on_the_results": {"notes": ["Through its 4 S, Cd shares edges with 2 Hf. Through its 4 S, Hf shares edges with 2 Cd. That count leaves out Cs.", "No moments survive from a start with parallel spins.", "The band gap is direct, at Γ."], "on_the_method": {"known_error": "On compounds with a large volume per atom in our tests, it missed measured formation enthalpies by 0.06 eV per atom and volumes by 1.7% on average. Its competing phases and elements may have used any of our builds. Put on one zero, their energies agreed within 0.13 meV per atom in nine of ten, but about one magnetic run in fifty ended in another state."}}, "run_times": {"relaxation_and_ground_state": ["The learned potential PET-MAD, first guess at the structure, which DFT may not use (16 atoms): 14 s on 4 vCPUs (Intel Xeon).", "r²SCAN+rVV10 single point, 2 runs (16 atoms): 13 s (15 k-points) and 30 s (20 k-points, spin-polarised) on 4 vCPUs (Intel Xeon).", "r²SCAN+rVV10 single point (16 atoms, 80 k-points): 14 s on 16 vCPUs (Intel Xeon).", "r²SCAN+rVV10 relaxation (16 atoms, 20 k-points, 5 steps): 14 s on 16 vCPUs (Intel Xeon).", "r²SCAN+rVV10 single point with band energies, 2 runs (16 atoms, 20 k-points): 12 s (bands at 45 k-points) and 13 s (bands at 26 k-points) on 16 vCPUs (Intel Xeon).", "r²SCAN+rVV10+SOC single point with band energies (16 atoms, 15 k-points, bands at 7 k-points): 21 s on 16 vCPUs (Intel Xeon).", "Together these used 24 vCPU-minutes."]}}